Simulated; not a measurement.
{"formula": "Sc2TiSe4", "space_group": "C2/m", "property": "Bader charges", "method": {"name": "r²SCAN, with Bader's analysis of the density", "program": "our DFT code", "known_error": "In our tests on over 100 crystals, our DFT code's and VASP's mean charges of an element differed by 0.01 e in the median, and by about 0.3 e at most, in perchlorates, where our DFT code's match a calculation with all the electrons."}, "notes": ["Sites are numbered by element in the order of the structure's list, and are given only where an element's atoms differ by 0.05 e or more.", "A Bader charge is not an oxidation state: in a salt it's usually smaller, and in an alloy it also counts how the atoms share the space.", "Our own script averages the atoms' charges, and gives any maximum of the density on a bond between two like atoms of a non-metal or metalloid to those atoms.", "The remaining notes are on the crystal's structure and ground state.", "r²SCAN can choose the wrong magnetic order, or give one to a crystal that really has none."], "caution": "The crystal's structure or ground state is in some doubt; see the notes after the results.", "values": {"mean_charges_e": {"Sc": 1.76, "Ti": 1.44, "Se": -1.24}, "charges_of_unlike_sites_e": {"Se1": -1.2, "Se2": -1.28}, "mean_basin_volumes_Å3": {"Sc": 10.8, "Ti": 11.8, "Se": 31.3}}, "structure": {"cell": {"a": 14.099, "b": 3.819, "c": 6.72, "beta": 118.8}, "sites": [["Sc", "4i", 0.2591, 0, 0.2444], ["Ti", "2a", 0, 0, 0], ["Se", "4i", 0.1195, 0, 0.7948], ["Se", "4i", 0.3711, 0, 0.7128]], "relaxed_in": "r²SCAN", "starting_structure": "a calculated one from the Alexandria database"}, "ground_state": {"method": "r²SCAN", "program": "our DFT code", "energy_above_hull_meV_per_atom": 20, "magnetic_order": "antiferromagnetic"}, "notes_on_the_results": {"notes": ["The remaining notes are on the crystal's structure and ground state.", "Without a U, the gap in r²SCAN of a compound with moments on an open d shell can be several times too narrow."]}, "run_times": {"this_property": ["Our DFT code, r²SCAN single point with Bader charges (14 atoms, 120 k-points, spin-polarised): 52 s on 16 vCPUs (AMD EPYC)."]}}